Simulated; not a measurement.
{"formula": "Na5PaS5", "space_group": "C2/m", "property": "band gap", "method": {"name": "HSE06, without phonons or spin–orbit coupling, but for the values that name the coupling", "program": "dft", "known_error": "In our three tests on gaps that end in an empty f level, HSE06 without spin–orbit coupling lay 0 to 1.1 eV above the measured optical gap."}, "notes": ["HSE06's band edges were sought on its k-mesh, at points where the ground state's bands lie at or near their edges, and where its own levels pointed to a narrower gap. So a place that symmetry doesn't fix is usually taken from those bands, and is only rough.", "The change that spin–orbit coupling makes to the gap is from HSE06 made self-consistent with it.", "Coordinates of k are in the reciprocal axes of the conventional cell.", "The remaining notes are on the crystal's structure and ground state.", "Few compounds of Pa have been made, so a missing competing phase is likelier than usual."], "values": {"band_gap_eV": 3.13, "gap_type": "indirect, but nearly direct", "valence_top_at": "near k = (0.66, 0.02, 0.05)", "conduction_bottom_at": "zone-boundary point k = (0.5, 0.5, 0)", "least_direct_gap_eV": 3.16, "least_direct_gap_at": "zone-boundary point k = (0.5, 0.5, 0)", "band_gap_with_spin_orbit_eV": 2.91, "least_direct_gap_with_spin_orbit_eV": 2.94}, "structure": {"cell": {"a": 13.175, "b": 5.488, "c": 7.899, "beta": 108.44}, "sites": [["Na", "2a", 0, 0, 0], ["Na", "4i", 0.3051, 0, 0.1728], ["Na", "4i", 0.3171, 0, 0.6406], ["Pa", "2c", 0, 0, 0.5], ["S", "2d", 0, 0.5, 0.5], ["S", "4i", 0.1429, 0, 0.3317], ["S", "4i", 0.1531, 0, 0.812]], "relaxed_in": "r²SCAN", "starting_structure": "a calculated one from the Open Quantum Materials Database"}, "ground_state": {"method": "r²SCAN", "program": "dft", "energy_above_hull_meV_per_atom": 11, "band_gap_eV": 2.16, "band_gap_with_spin_orbit_eV": 1.96, "magnetic_order": "none"}, "run_times": {"this_property": ["HSE06 single point with band energies, 2 runs (11 atoms): 56 s (15 k-points, bands at 3 k-points) and 77 s (36 k-points, bands at 8 k-points) on 16 vCPUs.", "HSE06+SOC single point with band energies (11 atoms, 15 k-points, bands at 3 k-points): 2.2 min on 16 vCPUs (AMD EPYC).", "Together these used 70 vCPU-minutes."]}}